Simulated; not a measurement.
{"formula": "InP3", "space_group": "R-3m", "property": "surface energy and work function", "of": {"face": "(0 1 -1 2)", "termination": "2 P, with P at 1.44 Å beneath it as cut"}, "method": {"name": "r²SCAN on a slab", "program": "dft", "known_error": "In our r²SCAN tests, work functions were 0.2 eV too low on average and up to 0.7 (37 faces of 16 crystals), and five elements' mean surface energies within 21% of measurement; compounds' are untested."}, "notes": ["The surface stress is rough: in our test on one face of a metal, it went from 0.8 to 1.9 N/m with the mesh and the thickness.", "The cut breaks 9.8 In–P (2.93 Å) and 4.9 P–P (2.20 Å) bonds per nm², for the two new faces together.", "The slab is bare and stoichiometric. A learned potential (PET-OMat) chose its cut and starting positions, from which r²SCAN relaxed it. A reconstruction may have been missed, and no other thickness was tried."], "caution": "Some of these results are doubtful; see the notes after them.", "values": {"surface_energy_J_per_m2": 0.85, "work_function_eV": 5.17, "tensile_surface_stress_averaged_over_directions_N_per_m": 0.6, "outer_atoms_move_out_from_slab_middle_A": {"P": -0.38}}, "structure": {"cell": {"a": 7.487, "c": 10.077}, "sites": [["In", "6c", 0, 0, 0.2284], ["P", "18h", 0.1488, 0.8512, 0.553]], "relaxed_in": "r²SCAN", "starting_structure": "a measured one from the Crystallography Open Database", "slab": {"atoms": 24, "thickness_A": 11.9, "surface_cell": {"a": 5.47, "b": 7.49, "gamma": 90.0}}}, "ground_state": {"method": "r²SCAN", "program": "dft", "energy_above_hull_meV_per_atom": 54, "magnetic_order": "none"}, "notes_on_the_results": {"notes": ["Relaxing moves P atoms by up to 1.1 Å, so the values are of a face that has rearranged, and may no longer end as it was cut.", "Another cut of this face gives 0.77 J/m²."]}, "run_times": {"this_property": ["The learned potential PET-OMat, first guess at the structure, which DFT may not use (8 atoms): 9 s on 4 vCPUs (Intel Xeon).", "The learned potential PET-OMat, screening and relaxations of candidate slabs, 3 runs (at most 112 atoms): from 44 s (1 face) to 4.3 min (13 faces) on 16 vCPUs (AMD EPYC), summing to 6.2 min.", "r²SCAN relaxation in a fixed cell, 4 runs (cell with vacuum): from 15 s (32 atoms, 25 k-points, 5 steps) to 21 s (24 atoms, 35 k-points, 7 steps) on 16 vCPUs (AMD EPYC), summing to 76 s.", "r²SCAN single point, 6 runs: from 12 s (8 atoms, 1,280 k-points) to 25 s (8 atoms, 1,360 k-points) on 16 vCPUs, summing to 2.0 min.", "r²SCAN single point (8 atoms, 1,200 k-points): 29 s on 4 vCPUs (AMD EPYC).", "Together these used 2.6 vCPU-hours.", "These runs were for 4 cuts of its faces together."]}}